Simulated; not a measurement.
{"fragment": "AlBr2", "formula": "AlBr2", "face": "γ-TiAl(110)", "about": "Part of a network of reactions for the thermal atomic layer deposition of TiAl on itself. The slab was cut from the crystal at rev-vdW-DF2's lattice (a = 2.808, c = 4.064 Å), and is 8.4 Å thick, with its lowest 57% of atoms held and Al outermost. Its indices are those of the usual four-atom cell, whose a is √2 times that one. In rev-vdW-DF2 it had the lowest surface energy, by only 1 to 3%, of 8 endings of 5 low-index faces that aren't polar, each in its smallest cell, at chemical potentials midway between those of the film's equilibria with its two neighbouring solids. In rev-vdW-DF2's tests of this slab with Cl, CO and an adatom, a finer k-mesh than the energies' moved an energy of adsorption by up to 0.02 eV (1.3%), a wider cell (where the site was the same) by 0.02 eV (1.4%), and more held layers by 0.09 eV (6.0%), where the percentages are of those energies' mean size. The film is taken to be this form of the crystal, though it may grow in another, or be amorphous. The clean slab has no moment in rev-vdW-DF2, but r²SCAN+rVV10 has a magnetic state that is 5 meV an atom lower, which isn't used.", "method": "Plane-wave PAW DFT. rev-vdW-DF2 made the structures and vibrations, from starts that learned potentials proposed, and r²SCAN+rVV10, optB88-vdW and RPBE are single points on those structures. optB88-vdW is close kin to rev-vdW-DF2, so their agreement shows little, and RPBE has no dispersion, so it binds large fragments too weakly. A star marks what is adsorbed. Each fragment is alone in its cell on a clean face, where a film that grows is crowded and rough. Energies are electronic, with no zero-point energy unless they say so. The slab is Al48Ti36, with its lowest 48 atoms held, in a cell of 1.37 nm² by 25 Å, with a dipole correction. Its k-mesh is 2×2 shifted for structures and 3×3 for energies, which are extrapolated from a Gaussian smearing of 0.2 eV. Each energy had a search for lower electronic states. rev-vdW-DF2's also tested for a magnet, and the other methods have spin only where it found one. Free molecules and solids were relaxed in rev-vdW-DF2 too, in cells and meshes of their own, and each method has one cutoff for them and the slab. Atoms count as bonded within 1.22 times the sum of their covalent radii plus 0.1 Å, and hollows of different stacking aren't told apart. Wavenumbers are with the slab held still, so by the reduced mass the stretch of a bond to one of its atoms is too low, by up to about half where that atom is much the lighter.", "search": "The learned potential PET-MAD relaxed 112 starts, which were made by docking it at random sites. It then tried 64 changes to the lowest. Another learned potential relaxed 144 more starts. DFT relaxed 4 of the proposed structures.", "known_errors": ["Against 9 binding energies of H, O and small molecules on Ru, Rh and Ir, derived from measurements, the mean absolute error was 0.33 eV (29% of the mean size) in rev-vdW-DF2, 0.49 (43%) in r²SCAN+rVV10, 0.33 (29%) in optB88-vdW and 0.29 (25%) in RPBE. In rev-vdW-DF2, all of them were too strong. RPBE's error is mostly that of NH₃ and two alkanes, which it binds too weakly or not at all. In rev-vdW-DF2, 7 differences between them of over 0.2 eV (0.61 on average) were 25% off, and 100% had the right sign. So rev-vdW-DF2 missed our pass mark (0.2 eV and 25%, with differences under 50% off and 85% right in sign). Trends between faces are barely tested. No measured case had a halogen, a precursor or a large ligand, or was on Mo or a compound.", "In all 26 whole reactions that were checked against tabulated enthalpies (of metal halides, carbonyls and RuO₄), all four methods put the way from the gaseous precursor to the film too far uphill, by a mean 1.6 to 1.9 eV a molecule (47% to 57% of the mean size). Their spread doesn't show this error, and how it's shared among the steps is unknown.", "A random 75 early fragments were searched again, about three times as hard and from another seed. In rev-vdW-DF2 that found a state over 0.1 eV lower (3% of a mean formation energy) in 6 of them, by at most 0.8 eV. The larger ones among them had had about 50 to 65 starts on PET-MAD, where later ones have 112."], "first_starts_that_became_something_else_on_PET-MAD": {"AlBr* + Br*": 5}, "formation_energy_eV": {"reaction": "Al(solid) + 2 HBr(g) → AlBr2* + H2(g)", "rev-vdW-DF2": -3.64, "r²SCAN+rVV10": -3.83, "optB88-vdW": -3.82, "RPBE": -3.05, "range": "0.78 eV, 22% of their mean size (0.19 eV without RPBE)", "signs": "agree"}, "in_rev-vdW-DF2": {"bonded": "Al to 4 Al and 1 Ti; Br to 1 Al (×2)", "bonds_to_the_slab_Å": {"Al1–Ti(s)": [2.57], "Al1–Al(s)": [2.84, 2.84, 2.85, 2.86], "Br2–Al(s)": [2.79], "Br3–Al(s)": [2.79]}, "own_bonds_Å": {"Al1–Br2": 2.42, "Al1–Br3": 2.42}, "bader_charge_e": -0.79, "bader_charges_e": {"Al1": 0.8, "Br2": -0.79, "Br3": -0.79}, "work_function_eV": {"clean": 4.29, "with_it": 4.59}, "d_band_centre_of_the_bonded_atoms_when_clean_eV": 1.13, "largest_move_of_a_slab_atom_Å": 0.14, "wavenumbers_cm-1": "33 34 37 82 89 128 154 331 342", "poses_and_their_eV_above_it_on_the_structures_mesh": [["Al to 4 Al and 1 Ti; Br to 1 Al (×2)", 0.0], ["Al to 4 Al and 1 Ti; Br to 1 Al (×2)", 0.12]], "structure_Å": "Al1 0.00 0.00 1.29; Br2 1.50 1.18 2.77; Br3 -1.50 -1.17 2.78; Ti(s) 0.00 0.00 -1.29; Al(s) -2.15 -1.41 0.07; Al(s) 2.11 -1.40 -0.02; Al(s) -2.11 1.41 -0.02; Al(s) 2.15 1.41 0.07"}, "run_times": ["a search for a fragment's poses with the learned potential PET-MAD (87 atoms): 374 s on 16 vCPUs (AMD EPYC).", "relaxations with a learned potential, and not DFT (87 atoms): 19 s on one shared H100.", "rev-vdW-DF2 relaxation of a slab, 5 runs (84 to 87 atoms): 24 to 176 s each on 16 vCPUs (AMD EPYC, Intel Xeon).", "rev-vdW-DF2 single point on a slab, with a search for lower electronic states, 3 runs (84 to 87 atoms): 22 to 399 s each on 16 vCPUs (AMD EPYC, Intel Xeon).", "r²SCAN+rVV10 single point on a slab, with a search for lower electronic states, 2 runs (84 to 87 atoms): 85 to 328 s each on 16 vCPUs (AMD EPYC).", "optB88-vdW single point on a slab, with a search for lower electronic states, 2 runs (84 to 87 atoms): 35 to 78 s each on 16 vCPUs (AMD EPYC, Intel Xeon).", "RPBE single point on a slab, with a search for lower electronic states, 2 runs (84 to 87 atoms): 26 to 64 s each on 16 vCPUs (AMD EPYC, Intel Xeon).", "rev-vdW-DF2 force constants of an adsorbate by finite differences in the DFT code (87 atoms): 930 s on 16 vCPUs (Intel Xeon)."]}